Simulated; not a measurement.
{"formula": "IrSbS", "space_group": "P2_1/c", "property": "relaxed structure and formation energy", "method": {"name": "r²SCAN", "program": "dft", "known_error": "On compounds other than oxides and halides in our tests, it missed measured formation enthalpies by 0.06 eV per atom and volumes by 1.6% on average. Its competing phases and elements may have used any of our builds. Put on one zero, their energies agreed within 0.13 meV per atom in nine of ten, but about one magnetic run in fifty ended in another state."}, "notes": ["A learned potential took the relaxation's first steps, and DFT finished it. No distortion of lower symmetry was looked for, except any that an order of spins or orbitals brings, so the crystal may be unstable against one.", "The values with spin–orbit coupling rest on a further run, with no atom moved. All the others leave it out.", "The hull is built from a list of measured and predicted phases of these elements, in the same method. Most of those were relaxed by a learned potential and then loosely by DFT, which in a few left the potential's cell as it was.", "In our tests the cohesive energies of 22 transition metals missed by 0.4 eV per atom on average, and a compound carries its elements' errors in proportion.", "The formation energy is relative to fcc Ir, rhombohedral Sb and orthorhombic S₈."], "caution": "Some of these results are doubtful; see the notes after them.", "structure": {"cell": {"a": 6.26, "b": 6.072, "c": 6.267, "beta": 103.6}, "sites": [["Ir", "4e", 0.234, 0.0116, 0.2424], ["Sb", "4e", 0.3511, 0.6238, 0.1456], ["S", "4e", 0.1424, 0.1233, 0.8525]], "relaxed_in": "r²SCAN", "before_relaxation": {"source": "a calculated one from the Alexandria database", "space_group": "P2_1/c", "cell": {"a": 6.298, "b": 6.102, "c": 6.304, "beta": 103.5}, "sites": [["Ir", "4e", 0.2329, 0.0129, 0.2421], ["Sb", "4e", 0.3516, 0.6245, 0.1456], ["S", "4e", 0.1417, 0.1235, 0.8538]]}}, "values": {"formation_energy_eV_per_atom": -0.562, "energy_above_hull_meV_per_atom": 25, "cohesive_energy_eV_per_atom": 4.77, "band_gap_eV": 0.84, "gap_is_direct": false, "least_direct_gap_eV": 1.35, "density_g_per_cm3": 9.93, "volume_Å3_per_atom": 19.29, "magnetic_order": "none", "formation_energy_with_spin_orbit_eV_per_atom": -0.553, "band_gap_with_spin_orbit_eV": 0.84, "least_direct_gap_with_spin_orbit_eV": 1.28, "dimensions_of_bonding": 3, "is_polar": false, "nearest_neighbours_Å": {"Ir–S": 2.43, "Sb–S": 2.54}, "neighbours": {"Ir": "3 S (2 at 2.43 and 1 at 2.47 Å) and 3 Sb (1 at 2.58, 1 at 2.59 and 1 at 2.62 Å)", "Sb": "1 S at 2.54 Å and 3 Ir (1 at 2.58, 1 at 2.59 and 1 at 2.62 Å) [2 more S at 3.45 to 3.52 Å]", "S": "3 Ir (2 at 2.43 and 1 at 2.47 Å) and 1 Sb at 2.54 Å [SIr₃Sb tetrahedron, angles 98 to 121°]"}, "shortest_distances_of_other_pairs_Å": {"Sb–Sb": 3.27, "Ir–Ir": 3.69}, "lowest_mixture_of_other_formulas": [{"formula": "IrS2", "space_group": "Pnma", "share_of_atoms": 0.5, "formation_energy_eV_per_atom": -0.52, "structure_is_from": "the Materials Project"}, {"formula": "IrSb2", "space_group": "P2_1/c", "share_of_atoms": 0.5, "formation_energy_eV_per_atom": -0.434, "structure_is_from": "the Materials Project"}], "energy_above_that_mixture_meV_per_atom": -85}, "measured": ["Measured on IrSbS (tolovkite, P213): density 10.5 g/cm³.", "Measured on IrSbS (tolovkite, P213): density 10.5 g/cm³ (calculated from X-ray cell).", "Measured on IrSbS (pyrite type, P213): density 10.45 g/cm³ (298 K, ordered, X-ray density).", "Measured on SbIrS (Pca21): volume 18.23 Å³/atom (diffraction)."], "notes_on_the_results": {"notes": ["Through its 3 S, Ir shares an edge with 1 Ir, and corners with 4 Ir (Ir–S–Ir 121°). That count leaves out Sb.", "The crystal lies 25 meV per atom above another structure of this formula, one from the Materials Project in space group P2_13. That structure has a formation energy of −0.588 eV per atom and 18.7 Å³ per atom, and is listed with 12 atoms in its primitive cell. On its own mesh of k-points, that structure's gap is 1.7 eV in r²SCAN. The Materials Project or the COD lists a sample in that space group.", "No moments survive from a start with parallel spins.", "The band gap is indirect, from a point near k = (0.36, 0, −0.4) to the zone-boundary point k = (0.5, 0.5, −0.5). The least direct gap lies at the zone-boundary point k = (0.5, 0.5, −0.5). Here k is in the reciprocal axes of the conventional cell.", "Without spin–orbit coupling, a narrow gap in r²SCAN of a compound of Sb, Te, Hg or Tl can be too wide as well as too narrow."]}, "run_times": {"relaxation_and_ground_state": ["The learned potential PET-MAD, first guess at the structure, which DFT may not use (12 atoms): 11 s on 4 vCPUs (AMD EPYC).", "r²SCAN single point, 3 runs (12 atoms): from 16 s (48 k-points) to 25 s (150 k-points) on 4 vCPUs (Intel Xeon), summing to 63 s.", "r²SCAN relaxation (12 atoms, 36 k-points, 6 steps): 26 s on 4 vCPUs (Intel Xeon).", "r²SCAN single point with band energies (12 atoms, 96 k-points, bands at 187 k-points): 10 s on 16 vCPUs (AMD EPYC).", "r²SCAN single point with band energies, 2 runs (12 atoms, 96 k-points): 36 s (bands at 30 k-points) and 39 s (bands at 45 k-points) on 4 vCPUs (Intel Xeon).", "r²SCAN+SOC single point with band energies (12 atoms, 48 k-points, bands at 15 k-points): 9 s on 16 vCPUs (AMD EPYC).", "Together these used 17 vCPU-minutes."]}}